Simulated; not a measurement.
{"formula": "Nb5As3", "space_group": "Pnma", "property": "electric field gradients and quadrupole couplings", "method": {"name": "r²SCAN", "program": "dft", "known_error": "In our tests on 74 crystals, 83 quadrupole couplings of various elements lay typically 10% from the measured ones, and within 25% four times in five, though small ones can be far off."}, "notes": ["The gradients are for atoms at rest. Vzz is the tensor's principal value of largest size. A coupling is the size of eQVzz/h, for the isotope's tabulated quadrupole moment Q (Stone, IAEA, INDC(NDS)-0833, 2021). A site's number counts its element's sites in the structure's order."], "caution": "Some of these results are doubtful; see the notes after them.", "values": {"sites": {"Nb1": {"Vzz_1e21_V_per_m2": -1.97, "asymmetry": 0.46, "isotope": "93Nb", "quadrupole_coupling_size_MHz": 15.2, "highest_NQR_line_MHz": 2.49}, "Nb2": {"Vzz_1e21_V_per_m2": -1.12, "asymmetry": 0.42, "isotope": "93Nb", "quadrupole_coupling_size_MHz": 8.68, "highest_NQR_line_MHz": 1.43}, "Nb3": {"Vzz_1e21_V_per_m2": -5.65, "asymmetry": 0.48, "isotope": "93Nb", "quadrupole_coupling_size_MHz": 43.7, "highest_NQR_line_MHz": 7.15}, "Nb4": {"Vzz_1e21_V_per_m2": -4.72, "asymmetry": 0.09, "isotope": "93Nb", "quadrupole_coupling_size_MHz": 36.5, "highest_NQR_line_MHz": 6.09}, "Nb5": {"Vzz_1e21_V_per_m2": -5.96, "asymmetry": 0.62, "isotope": "93Nb", "quadrupole_coupling_size_MHz": 46.1, "highest_NQR_line_MHz": 7.44}, "Nb6": {"Vzz_1e21_V_per_m2": -2.96, "asymmetry": 0.42, "isotope": "93Nb", "quadrupole_coupling_size_MHz": 22.9, "highest_NQR_line_MHz": 3.77}, "Nb7": {"Vzz_1e21_V_per_m2": -9.18, "asymmetry": 0.38, "isotope": "93Nb", "quadrupole_coupling_size_MHz": 71.0, "highest_NQR_line_MHz": 11.7}, "Nb8": {"Vzz_1e21_V_per_m2": 4.76, "asymmetry": 0.47, "isotope": "93Nb", "quadrupole_coupling_size_MHz": 36.9, "highest_NQR_line_MHz": 6.03}, "Nb9": {"Vzz_1e21_V_per_m2": -3.55, "asymmetry": 0.62, "isotope": "93Nb", "quadrupole_coupling_size_MHz": 27.5, "highest_NQR_line_MHz": 4.43}, "Nb10": {"Vzz_1e21_V_per_m2": -7.51, "asymmetry": 0.34, "isotope": "93Nb", "quadrupole_coupling_size_MHz": 58.1, "highest_NQR_line_MHz": 9.59}, "As1": {"Vzz_1e21_V_per_m2": 5.1, "asymmetry": 0.84, "Vzz_axis": "at 80° to its shortest bond (to Nb)", "isotope": "75As", "quadrupole_coupling_size_MHz": 38.4, "highest_NQR_line_MHz": 21.3}, "As2": {"Vzz_1e21_V_per_m2": 3.54, "asymmetry": 0.04, "Vzz_axis": "at 85° to its shortest bond (to Nb)", "isotope": "75As", "quadrupole_coupling_size_MHz": 26.6, "highest_NQR_line_MHz": 13.3}, "As3": {"Vzz_1e21_V_per_m2": -4.01, "asymmetry": 0.6, "Vzz_axis": "towards a neighbouring Nb", "isotope": "75As", "quadrupole_coupling_size_MHz": 30.2, "highest_NQR_line_MHz": 16.0}, "As4": {"Vzz_1e21_V_per_m2": 4.06, "asymmetry": 0.22, "Vzz_axis": "towards a neighbouring Nb", "isotope": "75As", "quadrupole_coupling_size_MHz": 30.5, "highest_NQR_line_MHz": 15.4}, "As5": {"Vzz_1e21_V_per_m2": -6.16, "asymmetry": 0.16, "Vzz_axis": "along b", "isotope": "75As", "quadrupole_coupling_size_MHz": 46.3, "highest_NQR_line_MHz": 23.3}, "As6": {"Vzz_1e21_V_per_m2": -4.74, "asymmetry": 0.64, "Vzz_axis": "towards a neighbouring Nb", "isotope": "75As", "quadrupole_coupling_size_MHz": 35.7, "highest_NQR_line_MHz": 19.0}}}, "structure": {"cell": {"a": 26.176, "b": 3.531, "c": 11.822}, "sites": [["Nb", "4c", 0.0015, 0.25, 0.1049], ["Nb", "4c", 0.0325, 0.25, 0.4164], ["Nb", "4c", 0.0462, 0.25, 0.6967], ["Nb", "4c", 0.1512, 0.25, 0.5542], ["Nb", "4c", 0.1767, 0.25, 0.9601], ["Nb", "4c", 0.2392, 0.25, 0.3439], ["Nb", "4c", 0.2756, 0.25, 0.6177], ["Nb", "4c", 0.3633, 0.25, 0.8525], ["Nb", "4c", 0.3766, 0.25, 0.2886], ["Nb", "4c", 0.3974, 0.25, 0.5671], ["As", "4c", 0.0726, 0.25, 0.9193], ["As", "4c", 0.1571, 0.25, 0.1918], ["As", "4c", 0.1976, 0.25, 0.7457], ["As", "4c", 0.2796, 0.25, 0.0019], ["As", "4c", 0.4236, 0.25, 0.0513], ["As", "4c", 0.4511, 0.25, 0.7487]], "relaxed_in": "r²SCAN", "starting_structure": "a measured one from the Crystallography Open Database"}, "ground_state": {"method": "r²SCAN", "program": "dft", "energy_above_hull_meV_per_atom": 4, "magnetic_order": "none"}, "notes_on_the_results": {"notes": ["By Löwdin's projections, As1's p orbital along the axis of Vzz holds 1.20 electrons, and the two across it 1.22 each on average; As5's p orbital along the axis of Vzz holds 1.22 electrons, and the two across it 1.20 each on average; As6's p orbital along the axis of Vzz holds 1.23 electrons, and the two across it 1.22 each on average. These counts move charge from anions to cations, so they compare only between sites with like neighbours, and to about 0.03 electron. In our tests an imbalance of under 0.2 electron followed the gradient poorly.", "At Nb1, Nb2, Nb3, Nb4, Nb5, Nb6, Nb7, Nb8, Nb9 and Nb10, a coarser mesh of k-points may change the gradient by up to a quarter, or by 0.04 × 10²¹ V/m² where it is small.", "Where the asymmetry is near 1, Vzz's sign and axis say little.", "The remaining notes are on the crystal's structure and ground state.", "Learned potentials relaxed some other structures of this formula and put them higher, and DFT didn't calculate them, so one may still be lower."]}, "run_times": {"this_property": ["r²SCAN single point with electric field gradients, 2 runs (64 atoms): 94 s (54 k-points) and 4.2 min (120 k-points) on 16 vCPUs (AMD EPYC).", "r²SCAN single point (64 atoms, 84 k-points): 4.0 min on 16 vCPUs (AMD EPYC).", "Together these used 2.6 vCPU-hours."]}}